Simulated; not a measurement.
{"formula": "Ba3SbBO3", "space_group": "P6_3/mmc", "property": "Seebeck coefficient against doping and temperature", "of": {"carriers": "holes"}, "method": {"name": "Boltzmann equation at a constant relaxation time, on HSE06's bands with spin–orbit coupling, as our own script fitted them to its levels and r²SCAN's", "program": "The DFT code and BoltzTraP2 26.3.1", "known_error": "In our only tests with gaps over 1 eV in r²SCAN, on three oxides and TiCoSb, whose gaps reach 2.2 eV, it fell short of all 14 measured coefficients, typically by a third. Our checks add no k-points between the lines that a note describes, so a value can occasionally be off by several times what they show, above all where many bands cross near an edge, as in a supercell."}, "notes": ["Each mass is that of one parabolic band with as many holes and the same conductivity or Seebeck coefficient.", "The values without an axis are for grains of all orientations side by side.", "While one sign of carrier conducts, the coefficient depends on how the relaxation time changes with energy, and not on its length. The second set of values has scattering in proportion to the density of states, which in doped crystals missed measurements by more, nearly always falling short, and sometimes had the wrong sign.", "The highest power factor is sought among the dopings of 10¹⁷ to 10²¹ per cm³ that give the coefficient the carriers' own sign, and leave the Fermi level within 0.5 eV of the gap.", "Doping only moves the Fermi level in the static crystal's bands, which is crude at 10²¹ per cm³. Phonon drag and polarons are left out, and whether the crystal can be so doped or so heated isn't calculated.", "The remaining notes are on the crystal's structure and ground state.", "The gap in r²SCAN+rVV10 is typically 20 to 30% too narrow, by our tests."], "values": {"net_doping_per_cm3": [1e+18, 1e+19, 1e+20, 1e+21], "seebeck_coefficient_microvolt_per_K": {"300 K": [643, 445, 247, 54], "600 K": [692, 494, 295, 96], "900 K": [726, 528, 329, 132]}, "seebeck_coefficient_with_scattering_by_density_of_states_microvolt_per_K": {"300 K": [624, 426, 233, 43], "600 K": [677, 478, 279, 73], "900 K": [705, 506, 307, 104]}, "seebeck_coefficient_by_axis_microvolt_per_K": {"a": {"300 K": [632, 434, 238, 61], "600 K": [704, 506, 309, 127], "900 K": [755, 557, 359, 173]}, "c": {"300 K": [645, 446, 248, 53], "600 K": [691, 492, 293, 91], "900 K": [722, 523, 324, 125]}}, "conductivity_over_relaxation_time_1e18_per_ohm_m_s": {"300 K": [0.033, 0.33, 3.3, 27], "600 K": [0.027, 0.27, 2.7, 22], "900 K": [0.021, 0.2, 2.0, 16]}, "conductivity_over_relaxation_time_by_axis_1e18_per_ohm_m_s": {"a": {"300 K": [0.0061, 0.061, 0.58, 4.6], "600 K": [0.0049, 0.049, 0.48, 4.1], "900 K": [0.0041, 0.041, 0.4, 3.6]}, "c": {"300 K": [0.088, 0.88, 8.7, 73], "600 K": [0.072, 0.72, 7.1, 56], "900 K": [0.053, 0.53, 5.2, 42]}}, "fermi_level_below_the_valence_band_top_eV": {"300 K": [-0.13, -0.07, -0.01, 0.1], "600 K": [-0.32, -0.2, -0.07, 0.08], "900 K": [-0.52, -0.34, -0.16, 0.05]}, "conductivity_mass_in_electron_masses": {"300 K": [0.84, 0.84, 0.85, 1.0], "600 K": [1.0, 1.0, 1.1, 1.3], "900 K": [1.4, 1.4, 1.4, 1.7]}, "seebeck_mass_in_electron_masses": {"300 K": [3.2, 3.2, 3.1, 1.8], "600 K": [2.3, 2.3, 2.3, 1.7], "900 K": [2.0, 2.0, 2.0, 1.7]}, "highest_power_factor_over_relaxation_time_1e10_W_per_m_K2_s": {"300 K": 23, "600 K": 31, "900 K": 33}, "doping_at_that_power_factor_per_cm3": {"300 K": 2e+20, "600 K": 3e+20, "900 K": 5e+20}, "seebeck_coefficient_at_that_power_factor_microvolt_per_K": {"300 K": 177, "600 K": 188, "900 K": 194}, "gap_of_these_bands_eV": 2.29}, "structure": {"cell": {"a": 5.571, "c": 14.535}, "sites": [["Ba", "2b", 0, 0, 0.25], ["Ba", "4f", "1/3", "2/3", 0.6094], ["Sb", "2a", 0, 0, 0], ["B", "2c", "1/3", "2/3", 0.25], ["O", "6h", 0.4774, 0.9548, 0.25]], "relaxed_in": "r²SCAN+rVV10", "starting_structure": "a calculated one, made by putting other elements into a structure from the Materials Project or the Crystallography Open Database and relaxing it with the learned potential PET-OMat"}, "ground_state": {"method": "r²SCAN+rVV10", "program": "dft", "energy_above_hull_meV_per_atom": 0, "magnetic_order": "none"}, "notes_on_the_results": {"notes": ["The bands are r²SCAN's, corrected by a fit to HSE06's own levels at 36 k-points. Near the edges the fit misses a point that is left out of it by about 2 meV, on average.", "The bands have a gap of 2.29 eV, against a gap of 1.88 eV in r²SCAN with spin–orbit coupling.", "The sums count the calculated bands' states within 1.2 eV of the band edges, with BoltzTraP2's limit on the Fermi function's argument (fd._FD_XMAX) set to 60. For the second set, our script finds the mean squared velocity at each energy in bins of 0.005 meV, on up to eight randomly shifted k-meshes.", "BoltzTraP2 interpolated the bands from 364 k-points that symmetry leaves distinct, and misses further points near the edges by about 2 meV. The crystal's lattice planes lie up to 14.5 Å apart, so each k-point near a band edge was put on a line of 12 across the zone, at right angles to those planes. As a check, the sums were repeated with lines of half as many, and with a Fourier series that is smoother from one line to the next, each time with other random shifts. That changes the given tables of Seebeck coefficients and conductivities by 1% or less, with a coefficient's size taken as at least 86 μV/K and at most 500."]}, "run_times": {"this_property": ["r²SCAN single point, 2 runs (16 atoms): 13 s (32 k-points) and 16 s (147 k-points) on 4 vCPUs (Intel Xeon).", "r²SCAN single point with band energies, 2 runs (16 atoms, 32 k-points): 15 s (bands at 39 k-points) and 22 s (bands at 17 k-points) on 4 vCPUs.", "r²SCAN+SOC single point with band energies, 6 runs (16 atoms, 32 k-points): from 17 s (bands at 6 k-points) to 1.7 min (bands at 72 k-points) on 16 vCPUs (Intel Xeon), summing to 4.0 min.", "Gaussian-process model of a hybrid's correction to the bands, 3 runs: 1 to 2 s each on 4 vCPUs (AMD EPYC), summing to 5 s.", "HSE06+SOC single point with band energies, 3 runs (16 atoms, 18 k-points, light settings): from 58 s to 2.0 min (both of those: bands at 9 k-points) on 32 vCPUs, summing to 4.1 min.", "r²SCAN+SOC single point with band energies, 4 runs (16 atoms, 32 k-points): from 45 s to 2.4 min (both of those: bands at 80 k-points) on 16 vCPUs (Intel Xeon), summing to 6.0 min.", "BoltzTraP2, band interpolation and Boltzmann transport, 3 runs (16 atoms, 12 bands): from 16 s (364 irreducible k-points) to 17 s (322 irreducible k-points) on 4 vCPUs (AMD EPYC), summing to 50 s.", "Together these used 5.0 vCPU-hours."]}}